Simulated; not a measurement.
{"material": "amorphous Hf₅₉Al₃₀Ti₁₁ oxide", "nominal_atomic_percent": {"Al": 10.53, "Hf": 20.7, "O": 64.91, "Ti": 3.86}, "how_its_cells_were_made": "The learned potential PET-MAD-S 1.6 cooled 6 melts of about 99 atoms (starting temperature 3900 to 4400 K) at 85 to 98 K/ps, with its pressure corrected to DFT's, to 45% of their starting temperature, and then to 300 K in a few ps. VASP, in r²SCAN+rVV10 without spin, then relaxed each glass's atoms and volume at 0 K. Springs kept the hot anions from pairing. So fast a quench leaves more disorder than a real glass has, and the composition may really crystallise or unmix.", "cell": "Number 4 of 6. One cell's values scatter about the glass's.", "atoms_in_the_cell": {"Al": 12, "Hf": 21, "O": 66, "Ti": 3}, "structure": {"method": "A learned potential's quench, last relaxed in r²SCAN+rVV10 by our DFT code.", "cubic_cell_side_angstrom": 10.584, "positions_angstrom": {"Al": [[3.98, 9.19, 2.21], [0.5, 6.65, 5.23], [6.84, 4.25, 7.13], [7.36, 4.71, 3.99], [8.03, 6.63, 6.59], [7.74, 6.1, 1.46], [1.84, 2.11, 2.73], [10.29, 6.29, 1.2], [8.82, 7.96, 10.34], [2.87, 8.69, 8.51], [0.9, 4.47, 6.57], [0.54, 9.93, 6.89]], "Hf": [[0.2, 6.87, 8.34], [8.81, 9.15, 4.55], [3.09, 0.0, 5.34], [8.97, 10.38, 1.52], [2.07, 5.07, 3.19], [5.59, 1.66, 7.65], [3.96, 0.99, 0.05], [5.66, 6.42, 9.16], [1.26, 8.73, 3.33], [5.15, 6.49, 3.77], [5.55, 8.83, 6.67], [7.23, 2.63, 10.49], [4.4, 2.96, 4.62], [0.85, 0.32, 10.21], [2.33, 2.22, 7.65], [9.4, 2.27, 5.18], [9.63, 3.04, 1.98], [8.4, 10.14, 8.23], [9.78, 2.88, 8.55], [3.63, 5.87, 6.65], [4.88, 4.24, 1.46]], "O": [[4.31, 5.4, 10.43], [0.98, 3.62, 2.15], [5.94, 3.03, 6.07], [6.47, 3.18, 8.66], [4.08, 7.36, 8.03], [4.96, 10.21, 1.19], [1.58, 6.3, 6.72], [5.61, 0.26, 9.47], [5.25, 10.08, 5.0], [10.31, 1.27, 1.0], [9.77, 6.68, 6.51], [10.28, 9.38, 0.22], [7.53, 9.68, 2.98], [3.91, 2.02, 8.86], [8.01, 0.82, 4.78], [2.96, 9.9, 3.43], [1.39, 6.14, 1.54], [3.35, 3.42, 2.66], [6.31, 8.46, 8.56], [0.63, 4.86, 4.82], [7.28, 5.32, 5.62], [4.0, 1.66, 6.32], [9.03, 7.54, 1.54], [3.68, 5.0, 4.75], [9.45, 10.0, 6.29], [3.83, 5.93, 2.26], [9.24, 5.07, 1.87], [1.34, 9.36, 5.26], [2.07, 7.13, 9.6], [9.97, 6.51, 10.11], [4.57, 7.95, 10.48], [2.32, 1.16, 1.23], [7.81, 9.57, 10.5], [7.12, 6.26, 3.12], [5.13, 5.09, 7.61], [8.54, 3.46, 3.82], [1.2, 8.64, 7.86], [5.14, 8.16, 2.9], [7.12, 7.03, 0.01], [4.79, 7.24, 5.58], [5.21, 2.48, 0.61], [2.53, 8.41, 1.56], [1.08, 2.22, 9.24], [7.45, 8.14, 5.82], [6.72, 0.04, 7.13], [8.22, 1.38, 9.14], [10.34, 0.24, 8.42], [10.09, 7.66, 4.17], [5.71, 4.29, 3.46], [3.77, 9.64, 7.14], [10.16, 9.89, 3.08], [0.35, 2.72, 6.59], [0.02, 1.91, 3.62], [2.7, 10.12, 9.66], [9.11, 3.43, 10.41], [0.07, 4.73, 8.16], [1.91, 6.97, 4.08], [5.43, 1.7, 3.44], [2.66, 1.78, 4.31], [1.73, 0.6, 6.76], [9.08, 8.24, 8.56], [7.41, 5.85, 8.05], [8.49, 3.2, 6.91], [7.92, 1.62, 1.6], [6.83, 4.52, 0.92], [2.61, 4.03, 6.92]], "Ti": [[5.94, 9.24, 10.3], [6.46, 0.36, 3.9], [3.01, 6.88, 0.51]]}}, "density": {"method": "The volume that VASP's r²SCAN+rVV10 gave after the learned potential's quench.", "known_error": "It was 4% from the measured density (root mean square) in 45 oxide glasses and dense films.", "g_per_cm3": 7.38}, "thermal_conductivity": {"method": "Calculated by the harmonic theory of Allen and Feldman, in r²SCAN+rVV10 without spin, by our plane-wave PAW DFT code. That relaxed the cell's atoms again at its volume, to 0.003 eV/Å, and found its force constants by perturbation theory, at 500 eV and Γ. They were interpolated to 4×4×4 wavevectors, with the long-ranged forces of the Born charges. A mode's diffusivity sums its couplings to the others by the heat flux, and we gave that sum's delta function a Gaussian's standard deviation of 1.2 meV, which is four spacings of the lower half of the modes. The modes have Bose–Einstein statistics, and the structure is frozen at every temperature. Anharmonicity, the long free paths of sound waves, any electrons' heat and a film's interfaces are left out.", "known_error": "It usually reads low, and it failed its check on films. For about 55 bulk oxide glasses at room temperature, it gave a median 0.8 of the measured value, and 0.65 to 1.1 for eight in ten. About a quarter of those were measured as diffusivities, which we multiplied by our own heat capacities. For 19 oxide and nitride films the median was 0.8 too, but that range was 0.5 to 1.6, and it predicted the changes between one laboratory's films no better than assuming none. In–Zn and In–Ga–Zn oxides read 0.45 to 0.75, and no oxide of Hf or Zr could be checked. Other temperatures are nearly unchecked, and the cold values can be much lower still, as Si₃N₄'s was at 100 K.", "at_300_k_w_per_m_k": 0.862, "along_x_y_and_z_at_300_k_w_per_m_k": [0.878, 0.835, 0.873], "by_temperature_w_per_m_k": {"100 K": 0.374, "150 K": 0.544, "200 K": 0.681, "250 K": 0.785, "300 K": 0.862, "400 K": 0.96, "500 K": 1.02, "600 K": 1.05}}, "dielectric_response": {"method": "Perturbation theory in r²SCAN+rVV10 by our DFT code, on a shifted 2×2×2 mesh, with the ions' part from the harmonic modes at Γ. One soft mode can dominate that part in a cell.", "known_error": "These weren't themselves checked against measurements. In 356 oxide cells both constants were a median 2% above those of a method in VASP, whose static constant erred by about 25% against measured oxides. That one was 1.6 to 1.8 times too high for five of nine films with much La or Zr, and only 0.4 to 0.6 of the four highest measured constants, those of Nb₂O₅, SrTa₂O₆, LaLuO₃ and a bismuth borate.", "electronic_dielectric_constant": 4.04, "static_dielectric_constant": 15.8, "mean_born_charges_e": {"Al": 3.02, "Hf": 4.87, "O": -2.31, "Ti": 4.72}}, "run_times": ["r²SCAN+rVV10 relaxation, perturbation theory with a field and Allen–Feldman sums in our DFT code (102 atoms): 542 s on 16 vCPUs (AMD EPYC)."]}